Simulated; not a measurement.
{"formula": "BaAuIn2", "space_group": "Cmcm", "property": "Bader charges", "method": {"name": "r²SCAN, with Bader's analysis of the density", "program": "our DFT code", "known_error": "In our tests on over 100 crystals, our DFT code's and VASP's mean charges of an element differed by 0.01 e in the median, and by about 0.3 e at most, in perchlorates, where our DFT code's match a calculation with all the electrons."}, "notes": ["A Bader charge is not an oxidation state: in a salt it's usually smaller, and in an alloy it also counts how the atoms share the space.", "Our own script averages the atoms' charges, and gives any maximum of the density on a bond between two like atoms of a non-metal or metalloid to those atoms.", "Electrons between the atoms, as in an electride, count as an atom's unless the density has a maximum there.", "The values leave out spin–orbit coupling."], "structure": {"cell": {"a": 4.576, "b": 12.557, "c": 7.996}, "sites": [["Ba", "4c", 0, 0.0513, 0.25], ["Au", "4c", 0, 0.7738, 0.25], ["In", "8f", 0, 0.339, 0.0572]], "relaxed_in": "r²SCAN", "starting_structure": "a calculated one from the Alexandria database"}, "values": {"mean_charges_e": {"Ba": 1.25, "Au": -1.2, "In": -0.02}, "mean_basin_volumes_Å3": {"Ba": 29.3, "Au": 28.7, "In": 28.5}}, "ground_state": {"method": "r²SCAN", "program": "our DFT code", "energy_above_hull_meV_per_atom": 28, "magnetic_order": "none"}, "run_times": {"this_property": ["Our DFT code, r²SCAN single point with Bader charges (8 atoms, 384 k-points): 31 s on 4 vCPUs (AMD EPYC)."]}}